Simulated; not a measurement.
{"formula": "K2Pr4O2Cl9", "space_group": "P2_1/m", "property": "orbital make-up of the electronic states", "method": {"name": "r²SCAN+rVV10, with Löwdin's projections of the states", "program": "our DFT code", "known_error": "In our tests on 61 crystals, our DFT code and VASP agreed within 0.05 eV on a centre and 1 point on a share nine times in ten, but another choice of orbitals often changes a share by 10 to 60% of itself, and typically moves a centre by 0.1 eV, or by 0.3 for an early metal's d and 0.7 for a metal's p."}, "notes": ["Our DFT code projects the states on free atoms' orbitals, made orthogonal by Löwdin's method, and our own script averages over energy, so counts and shares are approximate.", "A shell's centre is the mean energy of the middle 80% of its filled states, over all its element's atoms, and its marks are the means around their 10% and 90% points. Its count includes its share of the bonds, so a formally empty shell has one too.", "What a shell has below the lowest energy that is counted, as in the 2s bands of N, O and F, is left out, so its count can be short.", "Energies are from the valence-band top, and states are counted down to −12 eV, or −17 for K 3p. A shell may have gaps between its marks, so its centre is a mean and needn't be a level. Weight in a distant band can pull a mark far out, and the centre too.", "The shares of the highest filled and the lowest empty state are means over any states that are degenerate with them. Those within 0.3 eV can differ, since a flatter band nearby can outweigh that state.", "The rest of the states lies in shells that aren't named, such as most elements' outer s, or in no orbital, as between the atoms. Most metals' empty p shells aren't projected on, so their neighbours' counts and shares take in part of that weight.", "The d shell of Pr is wide enough to take in part of the neighbours' states, so its weight in the filled states can be too high.", "The remaining notes are on the crystal's structure and ground state.", "Pr is calculated as trivalent, with its 4f electrons held in the core, so their moment and levels are left out. Its PAW file is pslibrary's, regenerated with an added f projector that was set by agreement with VASP.", "Pr's filled 4f level can really lie above the anions' bands, and narrow the gap greatly.", "r²SCAN+rVV10 can choose the wrong magnetic order, or give one to a crystal that really has none."], "caution": "The crystal's structure or ground state is in some doubt; see the notes after the results.", "structure": {"cell": {"a": 8.339, "b": 11.362, "c": 9.433, "beta": 104.71}, "sites": [["K", "4f", 0.2424, 0.0547, 0.4454], ["Pr", "2e", 0.6145, 0.25, 0.2167], ["Pr", "2e", 0.6205, 0.25, 0.8385], ["Pr", "4f", 0.2799, 0.0435, 0.9529], ["O", "4f", 0.4526, 0.6218, 0.9889], ["Cl", "2e", 0.2464, 0.25, 0.1374], ["Cl", "2e", 0.2484, 0.25, 0.7502], ["Cl", "2e", 0.6014, 0.25, 0.5233], ["Cl", "4f", 0.1015, 0.5912, 0.13], ["Cl", "4f", 0.1196, 0.5845, 0.6895], ["Cl", "4f", 0.4907, 0.501, 0.2775]], "relaxed_in": "r²SCAN+rVV10", "starting_structure": "a measured one from the Crystallography Open Database"}, "values": {"filled_shells": {"K 3p": {"electrons_per_atom": 5.9, "centre_eV": -15.92, "lower_mark_eV": -16.0, "upper_mark_eV": -15.8}, "Pr 5d": {"electrons_per_atom": 1.4, "centre_eV": -5.99, "lower_mark_eV": -7.3, "upper_mark_eV": -1.2}, "O 2p": {"electrons_per_atom": 4.8, "centre_eV": -5.8, "lower_mark_eV": -7.2, "upper_mark_eV": -4.8}, "Cl 3p": {"electrons_per_atom": 5.5, "centre_eV": -5.96, "lower_mark_eV": -7.1, "upper_mark_eV": -4.9}}, "shares_within_0.3_eV_of_the_valence_band_top_percent": {"Pr 5d": 77, "Cl 3p": 7, "O 2p": 3, "the rest": 12}, "shares_within_0.3_eV_of_the_conduction_band_bottom_percent": {"Pr 5d": 85, "Cl 3p": 5, "O 2p": 1, "the rest": 8}, "shares_of_the_highest_filled_state_percent": {"Pr 5d": 79, "Cl 3p": 8, "O 2p": 4, "the rest": 9}, "shares_of_the_lowest_empty_state_percent": {"Pr 5d": 85, "Cl 3p": 7, "O 2p": 1, "the rest": 7}, "other_spins_edge_below_the_valence_band_top_eV": 4.47, "other_spins_edge_above_the_conduction_band_bottom_eV": 0.0, "top_and_bottom_have_opposite_spins": false}, "ground_state": {"method": "r²SCAN+rVV10", "program": "our DFT code", "energy_above_hull_meV_per_atom": 46, "magnetic_order_without_4f_moments": "ferromagnetic", "kind_of_order_is_decided_in_this_method": false}, "notes_on_the_results": {"notes": ["The highest energy at which K 3p holds most of the states is −15.79 eV, and the next band begins 8.20 eV above that.", "The remaining notes are on the crystal's structure and ground state.", "The magnetic order is undecided, since a rougher run with opposed spins, which are slight within the atomic spheres, ended near or below parallel spins and wasn't followed up.", "Where a spin is spread over several atoms, as here, the gap in r²SCAN+rVV10 was typically about half of HSE06's in our tests."]}, "run_times": {"this_property": ["Our DFT code, r²SCAN+rVV10 single point with density of states (34 atoms, 48 k-points, 210-point k-mesh for the density of states, spin-polarised): 4.8 min on 16 vCPUs (AMD EPYC)."]}}